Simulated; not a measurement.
{"step": "Al(C2H5)3* → Al(C2H5)2* + C2H5*", "covered_by": "CH2CHCH2*, 3 in the cell, or 3.0 a nm²", "face": "RhAl(110)", "about": "Part of a network of reactions for the thermal atomic layer deposition of RhAl on itself. The slab was cut from the crystal at rev-vdW-DF2's lattice (a = 2.990 Å), and is 6.4 Å thick, with its lowest 50% of atoms held and Al and Rh outermost. In rev-vdW-DF2 it had the lowest surface energy of 8 endings of 5 low-index faces that aren't polar, each in its smallest cell, at chemical potentials midway between those of the film's equilibria with its two neighbouring solids. In rev-vdW-DF2's tests of this slab with Cl, CO and an adatom, a finer k-mesh than the energies' moved an energy of adsorption by up to 0.04 eV (2.3%), a wider cell (where the site was the same) by 0.009 eV (0.5%), and more held layers by 0.06 eV (3.7%), where the percentages are of those energies' mean size.", "method": "Plane-wave PAW DFT in our DFT code. rev-vdW-DF2 made the structures and vibrations, from starts that learned potentials proposed, and r²SCAN+rVV10, optB88-vdW and RPBE are single points on those structures. optB88-vdW is close kin to rev-vdW-DF2, so their agreement shows little. RPBE has no dispersion, so it binds large fragments too weakly, to the slab and to each other. A star marks what is adsorbed. Energies are electronic, with no zero-point energy unless they say so. PET-MAD ran with D3 dispersion. The slab is Al32Rh32, with its lowest 32 atoms held, in a cell of 1.01 nm² by 27.5 Å, with a dipole correction. Its k-mesh is 2×2 shifted for structures and 3×3 for energies, which are extrapolated from a Gaussian smearing of 0.2 eV. Each energy had a search for lower electronic states. rev-vdW-DF2's also tested for a magnet, and the other methods have spin only where it found one. In a bond or a structure the slab's atoms are marked (s) and the layer's (l), and z is from the slab's highest atom under the layer alone. Atoms count as bonded within 1.22 times the sum of their covalent radii plus 0.1 Å, and hollows of different stacking aren't told apart. Wavenumbers are with the slab held still, so by the reduced mass the stretch of a bond to one of its atoms is too low, by up to about half where that atom is much the lighter. The layer is held still too, so the stretch of a heavy atom's bond to one of its light atoms can be several times too low. The layer's copies are spectators, and whatever the equation names is added to them. Every structure has that same count, which stay whole on the slab but are arranged anew, and its energy is taken against the layer alone, as its own search arranged it, which needn't be the lowest way. What is added can squeeze the spectators into the rest of a small cell, which can cost more than on a wide face at this coverage. Only a metal atom that is added, bare or in a complex, may bond to spectators, and not if one of its ligands is their like. Any other bond to one counts as another species, and so as another step. Whether such a layer would form, or last at a process's temperature, isn't tested here. Each reactant and product is at its lowest found, in a cell of its own with the whole layer. But Al(C2H5)3* was sought by landing the free molecule, so a lower form may lie behind a barrier. A path may pass through such a form, and the values still count from the given one.", "the_layer_alone_in_rev-vdW-DF2": {"copies_by_their_bonds": {"C to 1 Rh (×3)": 3}}, "search": "The learned potential PET-MAD began 18 scans and 40 guesses with the bonds half made, tried tops in 64 further arrangements of the spectators, and refined the lowest. DFT tried 2 of its lowest paths, and a lower one may exist. Moves between sites, of the spectators too, are taken to be faster than the step.", "known_errors": ["Against 15 barriers of small molecules on Ru, Rh, Ir and NiAl, derived from measurements (three are those of functionals that match molecular beams, one of them RPBE), the mean absolute error was 0.41 eV (46% of the mean size) in rev-vdW-DF2, 0.50 (55%) in r²SCAN+rVV10, 0.35 (39%) in optB88-vdW and 0.16 (18%) in RPBE. On average rev-vdW-DF2 put the 7 from the gas 0.56 eV (77%) too low, the 5 splittings on the surface 0.29 eV (31%) too low and the 3 recombinations 0.28 eV (22%) too high. In rev-vdW-DF2, 29 differences between them of over 0.2 eV (0.87 on average) were 58% off, and 86% had the right sign. So rev-vdW-DF2 missed our pass mark (0.2 eV and 25%, with differences under 50% off and 85% right in sign). RPBE met it. Trends between faces are barely tested. No measured case had a halogen, a precursor or a large ligand, or was on Mo or a silicide.", "In all 26 whole reactions that were checked against tabulated enthalpies (of metal halides, carbonyls and RuO₄), all four methods put the way from the gaseous precursor to the film too far uphill, by a mean 1.6 to 1.9 eV a molecule (47% to 57% of the mean size). Their spread doesn't show this error, and how it's shared among the steps is unknown.", "That check is of clean faces. Among spectators only two values were checked, water's binding among O on Ru and CO's barrier to burning among O on Rh (with 0.44 of a layer, against the measured 0.5), and the mean absolute error was 0.18 eV (20% of the mean size) in rev-vdW-DF2, 0.33 (37%) in r²SCAN+rVV10, 0.18 (21%) in optB88-vdW and 0.27 (30%) in RPBE. These are too few for a pass.", "A lower arrangement may exist. A fragment that is no step's reactant has seldom had such a start.", "Of 161 random states and tops on covered faces, a search twice as long from another seed found one lower by over 0.1 eV for 29 (18%), by 1.12 eV at most, and only a higher one for 25. It found one for 1 of the 2 that had none.", "In 14 random cases with no spin in the narrower cells, VASP's r²SCAN+rVV10 gave the saddles' heights over their two ends within 0.008 eV of this program's on average (1.0% of their mean size), and 0.04 eV at worst."], "outcome": "In DFT a rough band between a minimum of the reactants and one of the products showed no saddle above both, so the top is the highest minimum on it.", "top_above_the_reactants_eV": {"covered": {"rev-vdW-DF2": 0.39, "r²SCAN+rVV10": 0.26, "optB88-vdW": 0.52, "RPBE": 0.7, "range": "0.44 eV, 94% of their mean size (0.26 eV without RPBE)"}, "clean": {"r²SCAN+rVV10": 0.14, "optB88-vdW": 0.29, "RPBE": 0.36}}, "top_above_the_free_molecule_eV": {"covered": {"rev-vdW-DF2": -0.64, "r²SCAN+rVV10": -0.94, "optB88-vdW": -0.68, "RPBE": 1.62, "range": "2.56 eV, 264% of their mean size (0.30 eV without RPBE)", "signs": "differ, but only by RPBE's"}, "clean": {"r²SCAN+rVV10": -1.84, "optB88-vdW": -1.43, "RPBE": 0.2}}, "rise_of_the_top_from_the_clean_face_eV": {"r²SCAN+rVV10": 0.9, "optB88-vdW": 0.75, "RPBE": 1.42, "signs": "agree"}, "entrance": "PET-MAD pressed the molecule through the layer onto the slab and lifted it off in several ways, and DFT relaxed only the highest point of the lowest one or two, with the height of its centre held and springs that keep its bonds from stretching far, which can raise it. A point whose layer then moved by over 0.8 Å is passed over, so the easiest way in may be lower. It lay 4.5 Å from the slab, and at -0.33 eV against the free molecule in rev-vdW-DF2. So no clear barrier over the gas was seen, but the potential may hide one further in.", "rates": {"about": "By transition-state theory, at kT/h over the highest in free energy of the top and the two sides, with no tunnelling, diffusion or count of equivalent paths. Where two fragments meet, a constant is per site, and is to be multiplied by both coverages. The adsorbate's atoms vibrate harmonically on a rigid slab, with imaginary modes and those under 50 cm⁻¹ raised to that, which understates the entropy of what is loosely bound. They leave out the layer's own vibrations and the entropy of its arrangements. The products apart have no energy here, so no rise to them is counted.", "°C": [200, 300, 400], "forward": {"rev-vdW-DF2_zero_point_change_to_the_top_eV": 0.04, "rev-vdW-DF2_prefactor_over_the_top_at_300_°C_per_s": "2.0e+12", "log10_rate_constant_per_s": {"rev-vdW-DF2": [7.7, 8.5, 9.1], "r²SCAN+rVV10": [9.1, 9.7, 10.1], "optB88-vdW": [6.3, 7.4, 8.2], "RPBE": [4.4, 5.8, 6.9], "range": [4.7, 3.9, 3.2], "range_without_RPBE": [2.8, 2.3, 1.9]}}, "from_the_gas": {"about": "Of an ideal gas that is trapped at every collision, and then either leaves or takes this step, on 15 sites a nm². It assumes a free way to where the path begins, which may be a ready hole in the layer, so the real chance may be orders of magnitude lower.", "collisions_per_site_and_s_at_10_Pa": [7600.0, 6900.0, 6300.0], "log10_chance_per_collision_if_the_way_in_is_free": {"rev-vdW-DF2": [-1.5, -2.3, -2.9], "r²SCAN+rVV10": [0.0, -0.2, -0.7], "optB88-vdW": [-1.1, -2.0, -2.6], "RPBE": [-25.5, -22.2, -19.8], "range": [25.5, 22.0, 19.1], "range_without_RPBE": [1.5, 2.1, 2.2]}}}, "in_rev-vdW-DF2": {"apart": {"Al(C2H5)3*": "Al to 1 Rh"}, "along_the_path": {"before": {"eV_against_the_top_on_the_structures_mesh": 0.0, "parting_Al1–C9_Å": 2.44, "bonded": "Al to 1 Al and 2 Rh; C to 1 Rh"}, "top": {"eV_against_the_top_on_the_structures_mesh": 0.0, "parting_Al1–C9_Å": 2.44, "bonded": "Al to 1 Al and 2 Rh; C to 1 Rh"}, "after": {"eV_against_the_top_on_the_structures_mesh": -0.13, "parting_Al1–C9_Å": 3.83, "bonded": "Al to 1 Rh; C to 1 Rh"}}, "at_the_top": {"bonds_to_the_slab_Å": {"Al1–Rh(s)": [2.5, 2.95], "Al1–Al(s)": [3.15], "C9–Rh(s)": [2.27]}, "own_bonds_Å": {"Al1–C2": 2.03, "C2–C5": 1.54, "Al1–C9": 2.44, "C9–C12": 1.53, "Al1–C16": 2.01, "C16–C19": 1.53}, "bader_charge_e": 0.25, "bader_charges_e": {"Al1": 2.09, "C2": -0.61, "C5": 0.03, "C9": -0.31, "C12": 0.03, "C16": -0.6, "C19": 0.03}, "work_function_eV": {"the_layer_alone": 3.93, "with_it": 4.04}, "wavenumbers_cm-1": "56 64 76 97 116 117 144 160 186 189 199 224 243 247 290 312 321 348 364 512 534 553 618 654 877 880 894 921 930 941 977 981 986 1149 1157 1161 1194 1202 1213 1345 1358 1362 1403 1410 1423 1433 1439 1448 1449 1456 1464 2792 2866 2907 2907 2909 2912 2960 2962 2967 2976 2979 2987 2995 3012 3071", "to_the_nearest_spectators_Å": ["H4–H(l) 1.82", "H17–H(l) 1.84", "Al1–H(l) 2.84"], "structure_Å": "Al1 0.00 0.00 2.19; C2 1.58 -0.23 3.45; H3 1.63 0.80 3.83; H4 2.53 -0.37 2.91; C5 1.50 -1.18 4.65; H6 1.44 -2.24 4.36; H7 0.61 -0.97 5.27; H8 2.38 -1.09 5.31; C9 -1.28 -2.07 2.40; H10 -1.20 -3.16 2.33; H11 -0.37 -1.85 3.02; C12 -2.50 -1.72 3.26; H13 -2.48 -0.68 3.61; H14 -3.45 -1.84 2.71; H15 -2.55 -2.36 4.16; C16 -1.15 1.28 3.23; H17 -2.19 1.20 2.90; H18 -0.83 2.27 2.84; C19 -1.10 1.31 4.76; H20 -1.73 2.11 5.18; H21 -1.44 0.36 5.20; H22 -0.08 1.48 5.13; Al(s) 1.27 -1.70 -0.14; Rh(s) 0.41 0.69 -0.18; Rh(s) -1.29 -1.71 0.16; H(l) 4.00 -1.39 2.57; H(l) -2.75 2.92 2.55; H(l) 1.20 2.55 2.49"}}, "notes": ["In RPBE the reactant lies above the free molecule at this structure, so barriers and rates from that state mean little there."], "doubts": ["Some of these results are doubtful; see the notes after them."], "notes_on_the_results": {"doubts": ["On PET-MAD 7 of 56 starts of Al(C2H5)3* broke up, so it may split where it reaches the slab, as most of those starts put it in a ready hole in the layer. Its state is only the lowest that stayed whole.", "Another path has a saddle in rev-vdW-DF2, at +0.17 eV from this top."]}, "run_times": ["a search for a fragment's layers with the learned potential PET-MAD (144 atoms): 6,071 s on 16 vCPUs (AMD EPYC).", "anneals by molecular dynamics, and relaxations with a learned potential, and not DFT (88 atoms): 100 s on one shared H100.", "relaxations with a learned potential, and not DFT (88 atoms): 2 s on one shared H100.", "rev-vdW-DF2 relaxation of a slab in our DFT code, 5 runs (88 atoms): 99 to 197 s each on 16 vCPUs (AMD EPYC).", "rev-vdW-DF2 single point on a slab in our DFT code, with a search for lower electronic states, 4 runs (88 to 110 atoms): 28 to 309 s each on 16 vCPUs (AMD EPYC, Intel Xeon).", "a search for a fragment's poses with the learned potential PET-MAD (86 atoms): 1,067 s on 16 vCPUs (AMD EPYC).", "a search for a step's saddles with the learned potential PET-MAD, 2 runs (86 to 110 atoms): 948 to 1,733 s each on 16 vCPUs (AMD EPYC, Intel Xeon).", "a search for a fragment's poses among spectators with the learned potential PET-MAD (110 atoms): 1,337 s on 16 vCPUs (AMD EPYC).", "rev-vdW-DF2 search for a saddle and its ends in our DFT code, with the learned potential PET-MAD choosing the steps (110 atoms): 1,418 s on 16 vCPUs (AMD EPYC).", "r²SCAN+rVV10 single point on a slab in our DFT code, with a search for lower electronic states, 2 runs (88 to 110 atoms): 109 to 124 s each on 16 vCPUs (AMD EPYC).", "optB88-vdW single point on a slab in our DFT code, with a search for lower electronic states, 2 runs (88 to 110 atoms): 39 to 67 s each on 16 vCPUs (AMD EPYC).", "RPBE single point on a slab in our DFT code, with a search for lower electronic states, 2 runs (88 to 110 atoms): 95 to 116 s each on 16 vCPUs (Intel Xeon).", "rev-vdW-DF2 force constants of an adsorbate by finite differences in our DFT code, 4 runs (110 atoms): 387 to 634 s each on 16 vCPUs (AMD EPYC, Intel Xeon)."]}